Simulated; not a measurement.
{"step": "Al(N(CH3)2)2(dmap)* → Al(N(CH3)2)(dmap)* + N(CH3)2*", "abbreviations": {"dmap": "1-dimethylamino-2-propoxide, C5H12NO"}, "face": "η₂-CuAl(001)", "about": "Part of a network of reactions for the thermal atomic layer deposition of CuAl on itself. The slab was cut from the crystal at rev-vdW-DF2's lattice (a = 12.064, b = 4.085, c = 6.914 Å), and is 11.3 Å thick, with its lowest 70% of atoms held and Al and Cu outermost. That cell is monoclinic, with β = 124.9°. In rev-vdW-DF2 it had the lowest surface energy of 43 endings of 6 low-index faces that aren't polar, each in its smallest cell, at chemical potentials midway between those of the film's equilibria with its two neighbouring solids. In rev-vdW-DF2's tests of this slab with Cl, CO and an adatom, a finer k-mesh than the energies' moved an energy of adsorption by up to 0.02 eV (1.6%), a wider cell (where the site was the same) by 0.01 eV (1.1%), and more held layers by 0.05 eV (3.6%), where the percentages are of those energies' mean size. The film is taken to be this form of the crystal, though it may grow in another, or be amorphous.", "method": "Plane-wave PAW DFT in our DFT code. rev-vdW-DF2 made the structures and vibrations, from starts that learned potentials proposed, and r²SCAN+rVV10, optB88-vdW and RPBE are single points on those structures. optB88-vdW is close kin to rev-vdW-DF2, so their agreement shows little, and RPBE has no dispersion, so it binds large fragments too weakly. A star marks what is adsorbed. Each fragment is alone in its cell on a clean face, where a film that grows is crowded and rough. Energies are electronic, with no zero-point energy unless they say so. The slab is Al72Cu66, with its lowest 96 atoms held, in a cell of 1.48 nm² by 30 Å, with a dipole correction. Its k-mesh is 2×2 shifted for structures and 3×3 shifted for energies, which are extrapolated from a Gaussian smearing of 0.2 eV. Each energy had a search for lower electronic states. rev-vdW-DF2's also tested for a magnet, and the other methods have spin only where it found one. Wavenumbers are with the slab held still, so by the reduced mass the stretch of a bond to one of its atoms is too low, by up to about half where that atom is much the lighter. Reactants and products are each at their lowest found, and apart, from runs that aren't among those timed here. Free molecules and solids were relaxed in rev-vdW-DF2 too, in cells and meshes of their own, and each method has one cutoff for them and the slab. Atoms count as bonded within 1.22 times the sum of their covalent radii plus 0.1 Å, and hollows of different stacking aren't told apart.", "search": "The learned potential PET-MAD began 18 scans and 40 guesses with the bonds half made, and refined the lowest, which it also tried at 24 other places. Another learned potential climbed from 32 copies of the lowest tops. DFT tried 3 of the lowest paths, and a lower one may exist. Moves between sites and conformers are taken to be faster than the step. One calculator jumped between all these structures, which is the likely cause of any warning on its trajectory's energy.", "known_errors": ["Against 15 barriers of small molecules on Ru, Rh, Ir and NiAl, derived from measurements (three are those of functionals that match molecular beams, one of them RPBE), the mean absolute error was 0.41 eV (46% of the mean size) in rev-vdW-DF2, 0.50 (55%) in r²SCAN+rVV10, 0.35 (39%) in optB88-vdW and 0.16 (18%) in RPBE. On average rev-vdW-DF2 put the 7 from the gas 0.56 eV (77%) too low, the 5 splittings on the surface 0.29 eV (31%) too low and the 3 recombinations 0.28 eV (22%) too high. In rev-vdW-DF2, 29 differences between them of over 0.2 eV (0.87 on average) were 58% off, and 86% had the right sign. So rev-vdW-DF2 missed our pass mark (0.2 eV and 25%, with differences under 50% off and 85% right in sign). RPBE met it. Trends between faces are barely tested. No measured case had a halogen, a precursor or a large ligand, or was on Mo or a silicide.", "In all 26 whole reactions that were checked against tabulated enthalpies (of metal halides, carbonyls and RuO₄), all four methods put the way from the gaseous precursor to the film too far uphill, by a mean 1.6 to 1.9 eV a molecule (47% to 57% of the mean size). Their spread doesn't show this error, and how it's shared among the steps is unknown.", "A random 162 steps were searched again on PET-MAD alone, about three times as hard and from another seed. In rev-vdW-DF2 its top was over 0.1 eV lower (about 14% of a typical barrier) in 24, and that much higher in 11. Only 10 of the lower ones were converged saddles that lead to the products, and those were at most 0.5 eV lower.", "As a test of the program alone, VASP made r²SCAN+rVV10 single points on the same structures for 1099 steps of smaller fragments without spin. Its barriers differed from our DFT code's by a mean 0.004 eV (0.6% of their mean size), and by at most 0.03."], "outcome": "The top is a saddle that was converged on DFT's forces, with a negative curvature along its mode. DFT relaxations from its two sides gave the structures before and after it. Those could stop at 0.05 eV/Å, so either may be a shelf and no true minimum.", "top_above_the_reactants_eV": {"rev-vdW-DF2": 1.3, "r²SCAN+rVV10": 1.66, "optB88-vdW": 1.22, "RPBE": 0.86, "range": "0.80 eV, 63% of their mean size (0.44 eV without RPBE)"}, "top_above_the_free_molecule_eV": {"rev-vdW-DF2": -2.03, "r²SCAN+rVV10": -2.07, "optB88-vdW": -2.22, "RPBE": -0.04, "range": "2.18 eV, 137% of their mean size (0.19 eV without RPBE)", "signs": "agree"}, "reaction_energy_eV": {"rev-vdW-DF2": 0.12, "r²SCAN+rVV10": 0.41, "optB88-vdW": 0.05, "RPBE": -0.27, "range": "0.68 eV, 320% of their mean size (0.36 eV without RPBE)", "signs": "differ, but only by RPBE's"}, "rates": {"about": "By transition-state theory, at kT/h over the highest in free energy of the top and the two sides, with no tunnelling, diffusion or count of equivalent paths. Where two fragments meet, a constant is per site, and is to be multiplied by both coverages. The adsorbate's atoms vibrate harmonically on a rigid slab, with imaginary modes and those under 50 cm⁻¹ raised to that, which understates the entropy of what is loosely bound.", "°C": [200, 300, 400], "forward": {"rev-vdW-DF2_zero_point_change_to_the_top_eV": -0.08, "rev-vdW-DF2_prefactor_over_the_top_at_300_°C_per_s": "1.2e+14", "log10_rate_constant_per_s": {"rev-vdW-DF2": [1.0, 3.4, 5.0], "r²SCAN+rVV10": [-2.8, 0.2, 2.3], "optB88-vdW": [1.9, 4.1, 5.7], "RPBE": [5.6, 7.2, 8.3], "range": [8.4, 7.0, 6.0], "range_without_RPBE": [4.7, 3.9, 3.4]}}, "backward": {"rev-vdW-DF2_zero_point_change_to_the_top_eV": -0.05, "rev-vdW-DF2_prefactor_over_the_top_at_300_°C_per_s": "1.2e+13", "log10_rate_constant_per_s": {"rev-vdW-DF2": [1.0, 3.1, 4.6], "r²SCAN+rVV10": [0.2, 2.5, 4.1], "optB88-vdW": [1.1, 3.3, 4.7], "RPBE": [1.4, 3.5, 5.0], "range": [1.2, 1.0, 0.9], "range_without_RPBE": [0.9, 0.8, 0.6]}}, "from_the_gas": {"about": "Of an ideal gas that is trapped at every collision, and then either leaves or takes this step, on 15 sites a nm².", "collisions_per_site_and_s_at_10_Pa": [5500.0, 5000.0, 4600.0], "log10_chance_per_collision": {"rev-vdW-DF2": [0.0, 0.0, 0.0], "r²SCAN+rVV10": [0.0, 0.0, 0.0], "optB88-vdW": [0.0, 0.0, 0.0], "RPBE": [-7.8, -7.7, -7.6], "range": [7.8, 7.7, 7.6], "range_without_RPBE": [0.0, 0.0, 0.0]}}}, "in_rev-vdW-DF2": {"apart": {"Al(N(CH3)2)2(dmap)*": "Al to 3 Al and 2 Cu; O to 1 Al; N to 1 Al (×3)", "Al(N(CH3)2)(dmap)*": "Al to 3 Al; O to 1 Al; N to 1 Al", "N(CH3)2*": "N to 2 Al"}, "along_the_path": {"before": {"eV_against_the_top_on_the_structures_mesh": -0.94, "parting_Al1–N34_Å": 1.99, "bonded": "Al to 3 Al; N to 1 Al (×3)"}, "top": {"eV_against_the_top_on_the_structures_mesh": 0.0, "parting_Al1–N34_Å": 3.42, "bonded": "Al to 2 Al; N to 1 Al (×3)"}, "after": {"eV_against_the_top_on_the_structures_mesh": -0.29, "parting_Al1–N34_Å": 4.97, "bonded": "Al to 3 Al and 2 Cu; N to 1 Al (×3)"}}, "at_the_top": {"bonds_to_the_slab_Å": {"Al1–Al(s)": [2.47, 3.06], "N12–Al(s)": [2.2], "N25–Al(s)": [2.02], "N34–Al(s)": [1.87]}, "own_bonds_Å": {"C2–C6": 1.52, "Al1–O8": 1.75, "C6–O8": 1.42, "C6–C9": 1.55, "C9–N12": 1.51, "N12–C13": 1.48, "N12–C17": 1.49, "Al1–N25": 1.95, "C21–N25": 1.49, "N25–C26": 1.49, "C30–N34": 1.45, "N34–C35": 1.46}, "bader_charge_e": -1.61, "bader_charges_e": {"Al1": 1.1, "C2": 0.03, "C6": 0.53, "O8": -1.34, "C9": 0.26, "N12": -1.1, "C13": 0.28, "C17": 0.28, "C21": 0.27, "N25": -1.51, "C26": 0.29, "C30": 0.33, "N34": -1.35, "C35": 0.33}, "work_function_eV": {"clean": 4.1, "with_it": 3.37}, "largest_move_of_a_slab_atom_Å": 0.44, "wavenumbers_cm-1": "61i 64 70 76 82 85 95 114 127 129 157 169 171 187 192 207 208 224 228 237 252 252 256 266 276 294 313 320 341 350 379 426 427 460 477 495 506 532 700 814 864 877 882 930 951 966 1001 1010 1041 1047 1071 1075 1077 1083 1089 1107 1111 1131 1141 1145 1164 1200 1212 1214 1257 1308 1323 1348 1360 1377 1380 1381 1401 1405 1407 1410 1414 1417 1423 1424 1426 1429 1430 1432 1435 1438 1447 1447 1452 1455 2760 2781 2824 2870 2875 2892 2896 2899 2907 2911 2946 2948 2949 2963 2964 2971 2977 2982 2985 3014 3017 3025 3026 3028", "structure_Å": "Al1 0.00 0.00 2.00; C2 -2.25 -2.15 4.56; H3 -3.23 -2.65 4.59; H4 -2.13 -1.55 5.49; H5 -1.46 -2.92 4.55; C6 -2.09 -1.24 3.35; H7 -2.19 -1.85 2.42; O8 -0.79 -0.67 3.41; C9 -3.15 -0.12 3.27; H10 -3.52 0.13 4.29; H11 -2.68 0.79 2.86; N12 -4.36 -0.39 2.41; C13 -4.99 -1.68 2.75; H14 -5.94 -1.77 2.19; H15 -5.21 -1.73 3.83; H16 -4.34 -2.52 2.47; C17 -5.34 0.69 2.71; H18 -6.24 0.54 2.10; H19 -5.62 0.65 3.78; H20 -4.90 1.66 2.47; C21 2.63 0.47 3.02; H22 2.22 0.47 4.04; H23 3.70 0.18 3.06; H24 2.56 1.48 2.60; N25 1.88 -0.49 2.16; C26 2.03 -1.84 2.74; H27 1.47 -2.58 2.15; H28 1.63 -1.86 3.77; H29 3.09 -2.15 2.74; C30 -0.67 3.59 2.70; H31 -0.78 3.21 3.74; H32 -0.94 4.67 2.73; H33 -1.42 3.07 2.08; N34 0.67 3.35 2.20; C35 1.64 3.92 3.12; H36 1.50 5.01 3.27; H37 1.57 3.44 4.12; H38 2.67 3.77 2.75; Al(s) -1.16 0.71 -0.06; Al(s) 2.49 -0.33 0.24; Al(s) -3.85 -0.27 0.28; Al(s) 1.07 3.44 0.37"}}, "notes": ["Whatever has over nine atoms other than H is in a wider cell than the rest. Each energy is taken against its own cell's clean slab.", "No barrier was sought between the gas and its adsorbed state."], "run_times": ["a search for a fragment's poses with the learned potential PET-MAD (176 atoms): 1,776 s on 16 vCPUs (AMD EPYC).", "a search for a step's saddles with the learned potential PET-MAD (176 atoms): 4,888 s on 16 vCPUs (Intel Xeon).", "rev-vdW-DF2 search for a saddle and its ends in our DFT code, with the learned potential PET-MAD choosing the steps, 2 runs (176 atoms): 768 to 1,999 s each on 16 vCPUs (AMD EPYC).", "rev-vdW-DF2 relaxation of a slab in our DFT code (138 atoms): 83 s on 16 vCPUs (AMD EPYC).", "rev-vdW-DF2 single point on a slab in our DFT code, with a search for lower electronic states, 2 runs (138 atoms): 58 to 892 s each on 16 vCPUs (AMD EPYC, Intel Xeon).", "r²SCAN+rVV10 single point on a slab in our DFT code, with a search for lower electronic states, 2 runs (138 to 176 atoms): 311 to 1,195 s each on 16 vCPUs (AMD EPYC, Intel Xeon).", "optB88-vdW single point on a slab in our DFT code, with a search for lower electronic states, 2 runs (138 to 176 atoms): 198 to 238 s each on 16 vCPUs (Intel Xeon).", "RPBE single point on a slab in our DFT code, with a search for lower electronic states, 2 runs (138 to 176 atoms): 166 to 178 s each on 16 vCPUs (Intel Xeon).", "searches for saddles and their ends with a learned potential, and not DFT (176 atoms): 63 s on one shared H100.", "a run of our DFT code that needed more memory (176 atoms): 1,000 s on 16 vCPUs (Intel Xeon).", "rev-vdW-DF2 single point on a slab in our DFT code, with a search for lower electronic states (176 atoms): 1,207 s on 32 vCPUs (Intel Xeon).", "rev-vdW-DF2 force constants of an adsorbate by finite differences in our DFT code, 7 runs (176 atoms): 1,097 to 2,467 s each on 16 vCPUs (AMD EPYC, Intel Xeon)."]}